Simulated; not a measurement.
{"formula": "BaSb2Se4", "space_group": "P2_1/c", "property": "point defect", "of": {"defect": "Se on Sb's site", "site": ["Sb", "4e", 0.0106, 0.5058, 0.3551]}, "method": {"name": "HSE06 supercell at one k-point, with the atoms held where r²SCAN+rVV10 left them after a search in PBEsol, and corrected for its size", "program": "VASP 6.6.1, with our DFT code for the band gap and the permittivities, and pydefect 0.10.1 for the correction"}, "notes": ["Charges from +1 to −1 were calculated, in a supercell of 112 atoms whose images lie 12.5 Å apart. There, at one mean-value k-point, away from Γ, VASP relaxed 13 defect structures with PBEsol, and then, with r²SCAN+rVV10, the best at each charge that the defect held. A relaxation stops, often at its first step in the second functional, once it is predicted to gain under 4 meV more in the first or 8 meV in the second, and that gain is counted. One that runs out of steps may have up to 50 meV left. The size correction (after Kumagai and Oba) uses a static permittivity of 17 to 50 by axis. Of three sites it is on the one that is lowest at a charge of +1, by 0.04 and 0.28 eV in PBEsol. Its other charges were started only there, and on another site its levels may differ. Of the four sites that Sb has, only three were calculated.", "Only the nearest neighbours are listed, so longer bonds may be left out.", "The remaining notes are on the crystal's structure and ground state.", "The gap in r²SCAN+rVV10 is typically 20 to 30% too narrow, by our tests."], "structure": {"cell": {"a": 8.572, "b": 20.863, "c": 12.495, "beta": 132.21}, "sites": [["Ba", "4e", 0.1572, 0.1913, 0.1053], ["Ba", "4e", 0.3378, 0.7039, 0.8951], ["Sb", "4e", 0.0106, 0.5058, 0.3551], ["Sb", "4e", 0.1611, 0.6224, 0.1422], ["Sb", "4e", 0.3773, 0.1108, 0.882], ["Sb", "4e", 0.3956, 0.0347, 0.5936], ["Se", "4e", 0.0168, 0.0362, 0.6654], ["Se", "4e", 0.1906, 0.6454, 0.3595], ["Se", "4e", 0.2017, 0.2172, 0.8564], ["Se", "4e", 0.2321, 0.1553, 0.5717], ["Se", "4e", 0.2343, 0.5879, 0.6787], ["Se", "4e", 0.3174, 0.7301, 0.1461], ["Se", "4e", 0.3643, 0.0584, 0.0695], ["Se", "4e", 0.3978, 0.0758, 0.3967]], "relaxed_in": "r²SCAN+rVV10", "starting_structure": "a measured one from the Crystallography Open Database"}, "values": {"host_band_gap_eV": 1.64, "stable_charges": [1, -1], "transition_levels": [{"charges": "+1/-1", "above_valence_band_eV": 0.71, "below_conduction_band_eV": 0.93}]}, "ground_state": {"method": "r²SCAN+rVV10", "program": "our DFT code", "energy_above_hull_meV_per_atom": 0, "magnetic_order": "none"}, "notes_on_the_results": {"notes": ["VASP then ran HSE06 on four of the defect's structures and on the perfect cell, with the atoms held. Those are the states that were stable in r²SCAN or might become so, and the hybrid hasn't tested any other charge. The valence-band top is the perfect cell's highest level, moved by r²SCAN's step from its k-point to the true top, and the gap of 1.6 eV is HSE06's by our DFT code. These values leave out spin–orbit coupling, which narrows the ground state's gap by 0.07 eV.", "As the Fermi level rises through the gap, the defect's charge goes from +1 to −1. (+1/−1) lies 0.71 eV above the valence-band top and 0.93 eV below the conduction-band bottom. It takes more than one electron at once (negative U), and there the charge 0 lies 0.15 eV higher.", "Counting from the valence-band top, the study from r²SCAN+rVV10's energies, in the same gap, has (+1/−1) at 0.68 eV.", "At a charge of +1, it has 4 Se at 2.37 to 3.21 Å, where Sb had 4 Se at 2.56 to 3.08 Å, and lies 0.5 Å off the site. At a charge of −1, it has 2 Se at 2.34 to 2.39 Å, where Sb had 4 Se at 2.56 to 3.08 Å (of which 2 Se are now 3.28 to 3.48 Å away), and lies 0.7 Å off the site, and one Se atom has moved 0.8 Å away from the defect's site."], "on_the_method": {"known_error": "This sort of defect wasn't checked systematically, but donors' levels deeper than 0.1 eV were 0.3 eV from measured ones on average, and anion vacancies' 0.5 eV."}}, "run_times": {"this_property": ["Our DFT code, r²SCAN single point, 2 runs (56 atoms): 21 s (8 k-points) and 43 s (24 k-points) on 16 vCPUs (AMD EPYC).", "Our DFT code, r²SCAN single point with band energies, 6 runs (56 atoms, 8 k-points): from 32 s (bands at 11 k-points) to 1.9 min (bands at 53 k-points) on 16 vCPUs (AMD EPYC), summing to 7.0 min.", "Our DFT code, r²SCAN single point with band energies (56 atoms, 16 k-points, bands at 4 k-points): 3.2 min on 4 vCPUs (Intel Xeon).", "Our DFT code, HSE06 single point with band energies (56 atoms, 4 k-points, bands at 3 k-points): 95 min on 32 vCPUs (Intel Xeon).", "Our DFT code, r²SCAN DFPT Γ-point phonons, permittivity and Born charges with their ground state (56 atoms, 12 k-points, further k-points of its own for the field's response): 17 min on 16 vCPUs (AMD EPYC).", "Our DFT code, r²SCAN DFPT Γ-point phonons with their ground state (56 atoms, 36 k-points): 32 s on one H100 GPU.", "pydefect, finite-size charge corrections, 23 runs: 2 to 7 s each on 4 vCPUs (AMD EPYC), summing to 77 s.", "Its runs, timed or not, include those on the perfect crystal, and the semilocal search for the defect's structures."]}}